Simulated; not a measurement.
{"formula": "Ag2HgGeTe2Se2", "space_group": "Fmm2", "property": "electric field gradients and quadrupole couplings", "method": {"name": "r²SCAN+rVV10", "program": "dft", "known_error": "These runs use's own PAW data, which differ from the ground state's."}, "notes": ["The gradients are for atoms at rest. Vzz is the tensor's principal value of largest size. A coupling is the size of eQVzz/h, for the isotope's tabulated quadrupole moment Q (Stone, IAEA, INDC(NDS)-0833, 2021).", "Spin–orbit coupling is left out, which can move the gradients at and beside Hg and Te. In our tests it moved some heavy elements' by next to nothing, and Bi's in Bi₂Se₃ by over half.", "We haven't compared a gradient at Hg with measurement, so the known error doesn't cover it.", "The remaining notes are on the crystal's structure and ground state.", "r²SCAN+rVV10 puts Cu's and Ag's filled d levels too high, so such a compound's gap is typically 0.6 to 1.1 eV too narrow, and can close."], "caution": "Some of these results are doubtful; see the notes after them.", "structure": {"cell": {"a": 8.563, "b": 8.821, "c": 12.223}, "sites": [["Ag", "8b", 0.25, 0.25, 0], ["Hg", "4a", 0, 0, 0.2383], ["Ge", "4a", 0, 0, 0.7266], ["Te", "8c", 0, 0.2303, 0.8589], ["Se", "8d", 0.228, 0, 0.6128]], "relaxed_in": "r²SCAN+rVV10", "starting_structure": "a calculated one from the Open Quantum Materials Database"}, "values": {"sites": {"Ag": {"Vzz_1e21_V_per_m2": 3.47, "asymmetry": 0.34}, "Hg": {"Vzz_1e21_V_per_m2": -15.6, "asymmetry": 0.77, "Vzz_axis": "along b", "isotope": "201Hg", "quadrupole_coupling_size_MHz": 146, "highest_NQR_line_MHz": 79.8}, "Ge": {"Vzz_1e21_V_per_m2": -0.32, "asymmetry": 0.66, "isotope": "73Ge", "quadrupole_coupling_size_MHz": 1.49, "highest_NQR_line_MHz": 0.24}, "Te": {"Vzz_1e21_V_per_m2": -44.7, "asymmetry": 0.96}, "Se": {"Vzz_1e21_V_per_m2": 28.2, "asymmetry": 0.29}}}, "ground_state": {"method": "r²SCAN+rVV10", "program": "dft", "energy_above_hull_meV_per_atom": 43, "magnetic_order": "none"}, "notes_on_the_results": {"notes": ["At Ag, Ge, Te and Se, a coarser mesh of k-points may change the gradient by up to a quarter, or by 0.04 × 10²¹ V/m² where it is small.", "Where the asymmetry is near 1, Vzz's sign and axis say little."]}, "run_times": {"this_property": ["r²SCAN+rVV10 single point with electric field gradients (8 atoms, 2,025 k-points): 2.7 min on 4 vCPUs (Intel Xeon).", "r²SCAN+rVV10 single point with electric field gradients on a coarser k-mesh as a check (8 atoms, 864 k-points): 4.1 min on 4 vCPUs (Intel Xeon).", "Together these used 27 vCPU-minutes."]}}